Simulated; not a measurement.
{"formula": "MgRh2Ge2", "space_group": "P2_1/m", "property": "band gap", "method": {"name": "HSE06, without phonons or spin–orbit coupling", "program": "dft", "known_error": "In our tests HSE06 closed several narrow gaps, of up to 0.3 eV, and an optical one of 0.75 eV. A zero can also be false where the real crystal has a lower symmetry."}, "structure": {"cell": {"a": 4.676, "b": 4.3, "c": 8.218, "beta": 102.69}, "sites": [["Mg", "2e", 0.1691, 0.25, 0.2683], ["Rh", "2e", 0.1228, 0.25, 0.902], ["Rh", "2e", 0.7377, 0.25, 0.5266], ["Ge", "2e", 0.2833, 0.25, 0.6376], ["Ge", "2e", 0.6536, 0.25, 0.9678]], "relaxed_in": "r²SCAN", "starting_structure": "a calculated one from the Alexandria database"}, "values": {"band_gap_eV": 0.0}, "ground_state": {"method": "r²SCAN", "program": "dft", "energy_above_hull_meV_per_atom": 73, "band_gap_eV": 0.0, "magnetic_order": "none"}, "run_times": {"this_property": ["HSE06 single point with band energies (10 atoms, 96 k-points, bands at 9 k-points): 36 s on 16 vCPUs (AMD EPYC)."]}}